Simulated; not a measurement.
{"formula": "NaHg2O2Br", "space_group": "P6_222", "property": "relaxed structure and formation energy", "method": {"name": "r²SCAN", "program": "dft", "known_error": "On oxides and halides in our tests, it missed measured formation enthalpies by 0.07 eV per atom and volumes by 1% on average. Its competing phases and elements may have used any of our builds. Put on one zero, their energies agreed within 0.13 meV per atom in nine of ten, but about one magnetic run in fifty ended in another state."}, "notes": ["A learned potential took the relaxation's first steps, and DFT finished it. No distortion of lower symmetry was looked for, except any that an order of spins or orbitals brings, so the crystal may be unstable against one.", "The values with spin–orbit coupling rest on a further run, with no atom moved. All the others leave it out.", "The hull is built from a list of measured and predicted phases of these elements, in the same method. Most of those were relaxed by a learned potential and then loosely by DFT, which in a few left the potential's cell as it was.", "Our list of phases has no other structure of this formula, so none was compared.", "The gap in r²SCAN is typically 20 to 30% too narrow, by our tests.", "With spin–orbit coupling a gap in r²SCAN is usually too narrow, so it needn't be nearer the real one than the gap without."], "values": {"formation_energy_eV_per_atom": -0.909, "energy_above_hull_meV_per_atom": 0, "cohesive_energy_eV_per_atom": 2.41, "band_gap_eV": 2.21, "gap_is_direct": false, "least_direct_gap_eV": 2.44, "density_g_per_cm3": 7.23, "volume_Å3_per_atom": 20.52, "magnetic_order": "none", "formation_energy_with_spin_orbit_eV_per_atom": -0.915, "band_gap_with_spin_orbit_eV": 2.09, "least_direct_gap_with_spin_orbit_eV": 2.34, "dimensions_of_bonding": 3, "is_polar": false, "nearest_neighbours_Å": {"Hg–O": 2.02, "Na–O": 2.35, "Hg–Br": 3.24}, "neighbours": {"Na": "4 O at 2.35 Å, 2 Na at 3.27 Å, 8 Hg (4 at 3.67 and 4 at 3.69 Å) and 4 Br at 3.68 Å", "Hg": "2 O at 2.02 Å (178° apart), 3 Br (1 at 3.24 and 2 at 3.30 Å) and 3 Hg (2 at 3.30 and 1 at 3.34 Å)", "O": "2 Hg at 2.02 Å (109° apart) and 2 Na at 2.35 Å", "Br": "6 Hg (2 at 3.24 and 4 at 3.30 Å) and 4 Na at 3.68 Å"}, "lowest_mixture_of_other_formulas": [{"formula": "HgO", "space_group": "Pnma", "share_of_atoms": 0.667, "formation_energy_eV_per_atom": -0.403, "structure_is_from": "the Materials Project"}, {"formula": "NaBr", "space_group": "Fm-3m", "share_of_atoms": 0.333, "formation_energy_eV_per_atom": -1.807, "structure_is_from": "the Materials Project"}], "energy_above_that_mixture_meV_per_atom": -38}, "structure": {"cell": {"a": 6.592, "c": 9.815}, "sites": [["Na", "3a", 0, 0, 0], ["Hg", "6f", 0.5, 0, 0.1699], ["O", "6j", 0.1479, 0.2958, 0.5], ["Br", "3d", 0.5, 0, 0.5]], "relaxed_in": "r²SCAN", "before_relaxation": {"source": "a calculated one from the Open Quantum Materials Database", "space_group": "P6_222", "cell": {"a": 6.653, "c": 9.847}, "sites": [["Na", "3a", 0, 0, 0], ["Hg", "6f", 0.5, 0, 0.1722], ["O", "6j", 0.1457, 0.2914, 0.5], ["Br", "3d", 0.5, 0, 0.5]]}}, "notes_on_the_results": {"notes": ["Through its 4 O and 4 Br, Na shares faces with 2 Na and 4 Hg, edges with 4 Hg, and corners with 8 Na and 12 Hg. Through its 2 O and 3 Br, Hg shares faces with 2 Na, edges with 2 Na and 4 Hg, and corners with 6 Na and 9 Hg (Hg–Br–Hg 91 to 180°).", "The formation energy is relative to bcc Na, solid Hg, O₂ molecules and solid Br₂.", "The relaxed crystal is itself among the listed phases, one from OQMD.", "No moments survive from a start with parallel spins.", "The band gap is indirect, from M to Γ. The least direct gap lies at Γ."]}, "run_times": {"relaxation_and_ground_state": ["The learned potential PET-MAD, first guess at the structure, which DFT may not use (18 atoms): 10 s on 4 vCPUs (AMD EPYC).", "r²SCAN single point, 2 runs (18 atoms): 11 s (18 k-points) and 35 s (48 k-points, spin-polarised) on 4 vCPUs (Intel Xeon).", "r²SCAN relaxation (18 atoms, 48 k-points, 6 steps): 42 s on 4 vCPUs (Intel Xeon).", "r²SCAN relaxation (18 atoms, 144 k-points, 2 steps): 11 s on 16 vCPUs (Intel Xeon).", "r²SCAN single point with band energies (18 atoms, 48 k-points, bands at 48 k-points): 20 s on 16 vCPUs (Intel Xeon).", "r²SCAN single point with band energies (18 atoms, 48 k-points, bands at 16 k-points): 26 s on 4 vCPUs (Intel Xeon).", "r²SCAN+SOC single point with band energies, 2 runs (18 atoms, 18 k-points): 25 s (bands at 9 k-points) and 45 s (with a search for the band edges over many further k-points) on 16 vCPUs (Intel Xeon).", "Together these used 35 vCPU-minutes."]}}